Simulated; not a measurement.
{"formula": "AgPF6", "space_group": "Fm-3m", "property": "relaxed structure and formation energy", "method": {"name": "r²SCAN", "program": "dft", "known_error": "On oxides and halides in our tests, it missed measured formation enthalpies by 0.07 eV per atom and volumes by 1% on average. Its competing phases and elements may have used any of our builds. Put on one zero, their energies agreed within 0.13 meV per atom in nine of ten, but about one magnetic run in fifty ended in another state."}, "notes": ["A learned potential took the relaxation's first steps, and DFT finished it. No distortion of lower symmetry was looked for, except any that an order of spins or orbitals brings, so the crystal may be unstable against one.", "The hull is built from a list of measured and predicted phases of these elements, in the same method. Most of those were relaxed by a learned potential and then loosely by DFT, which in a few left the potential's cell as it was.", "In our tests the cohesive energies of 22 transition metals missed by 0.4 eV per atom on average, and a compound carries its elements' errors in proportion.", "The formation energy is relative to fcc Ag, black P (measured enthalpies usually start from red P or else from white P, which lies higher) and F₂ molecules.", "The relaxed crystal is itself among the listed phases, one from the Materials Project.", "r²SCAN puts Cu's and Ag's filled d levels too high, so such a compound's gap is typically 1 to 2 eV too narrow, and can close."], "values": {"formation_energy_eV_per_atom": -2.417, "energy_above_hull_meV_per_atom": 34, "cohesive_energy_eV_per_atom": 3.86, "band_gap_eV": 3.9, "gap_is_direct": true, "least_direct_gap_eV": 3.9, "density_g_per_cm3": 3.11, "volume_Å3_per_atom": 16.87, "magnetic_order": "none", "dimensions_of_bonding": 3, "is_polar": false, "nearest_neighbours_Å": {"P–F": 1.62, "Ag–F": 2.45}, "neighbours": {"Ag": "6 F at 2.45 Å [AgF₆ octahedron]", "P": "6 F at 1.62 Å", "F": "1 P at 1.62 Å and 1 Ag at 2.45 Å (P–F–Ag 180°)"}, "lowest_mixture_of_other_formulas": [{"formula": "PF5", "space_group": "P6_3/mmc", "share_of_atoms": 0.75, "formation_energy_eV_per_atom": -2.794, "structure_is_from": "the Materials Project"}, {"formula": "AgF", "space_group": "P6_3/mmc", "share_of_atoms": 0.25, "formation_energy_eV_per_atom": -1.159, "structure_is_from": "our own calculations"}], "energy_above_that_mixture_meV_per_atom": -32}, "structure": {"cell": {"a": 8.142}, "sites": [["Ag", "4a", 0, 0, 0], ["P", "4b", 0.5, 0.5, 0.5], ["F", "24e", 0.3014, 0, 0]], "relaxed_in": "r²SCAN", "before_relaxation": {"source": "a calculated one from the Materials Project", "space_group": "Fm-3m", "cell": {"a": 8.102}, "sites": [["Ag", "4a", 0, 0, 0], ["P", "4b", 0.5, 0.5, 0.5], ["F", "24e", 0.3003, 0, 0]]}}, "notes_on_the_results": {"notes": ["Through its 6 F, Ag shares corners with 6 P. Through its 6 F, P shares corners with 6 Ag.", "The crystal lies 34 meV per atom above another structure of this formula, one from Alexandria in space group R-3. That structure has a formation energy of −2.451 eV per atom and 12.8 Å³ per atom, and is listed with 8 atoms in its primitive cell. On its own mesh of k-points, that structure's gap is 4.0 eV in r²SCAN.", "The AgF in the mixture lies 20 meV per atom below a measured form, which is in space group Fm-3m (COD 9008598).", "No moments survive from a start with parallel spins.", "The band gap is direct, at Γ. The valence bands are as high at X, to within 0.01 eV."]}, "run_times": {"relaxation_and_ground_state": ["The learned potential PET-MAD, first guess at the structure, which DFT may not use (8 atoms): 9 s on 4 vCPUs (AMD EPYC).", "r²SCAN single point, 2 runs (8 atoms): 6 s (7×7×7 k-mesh) and 7 s (4×4×4 k-mesh, spin-polarised) on 4 vCPUs (AMD EPYC).", "r²SCAN relaxation (8 atoms, 4×4×4 k-mesh, 6 steps): 14 s on 4 vCPUs (AMD EPYC).", "r²SCAN single point with band energies, 2 runs (8 atoms, 4×4×4 k-mesh): 5 s (bands at 11 k-points) and 7 s (bands at 33 k-points) on 4 vCPUs (AMD EPYC).", "Together these used 3.2 vCPU-minutes."]}}